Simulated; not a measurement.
{"formula": "Ca2LaRuO6", "space_group": "Pc", "property": "phonon spectrum", "method": {"name": "harmonic phonons by finite displacements in r²SCAN", "program": "The DFT code for the forces and phonopy 4.13 for the interpolation, with our own scripts for the force constants and sums", "known_error": "In our tests of r²SCAN on magnetic insulators, mostly with a U, the highest optical frequency at Γ, without any longitudinal shift, was typically 1% from the measured one and at worst 35% (17 crystals), and the entropy, which lacks the spins' part, up to 22% too low (4)."}, "notes": ["The force constants are from frozen waves at 8 distinct wavevectors, on a superlattice that is at least 11 Å across.", "The LO–TO splitting is from Born charges and ε∞ found by perturbation theory with PBEsol+U, on the crystal as relaxed in PBEsol+U, with a U of 3.5 eV on Ru, so the longitudinal modes and the highest frequency are less sure than the rest.", "The sums over the modes are given whether or not the crystal survives to each temperature, and leave out anharmonicity, thermal expansion and the spins' part.", "An instability between the calculated wavevectors could be missed, as could a weak one to a uniform strain.", "The Debye temperature is that of a Debye spectrum with the same mean frequency, and can lie far from the usual one, which rests on the sound waves.", "The dispersion's lines are in the reciprocal axes of the conventional cell, and run from Γ up to the wave that doubles the primitive cell. A point with * is interpolated, which is least sure for the lowest branches, and can make a real mode imaginary. At ζ = 0 the longitudinal modes have their shift for that direction.", "Wavevectors q are in the reciprocal axes of the conventional cell.", "The remaining notes are on the crystal's structure and ground state.", "r²SCAN can choose the wrong magnetic order, or give one to a crystal that really has none."], "caution": "The crystal's structure or ground state is in some doubt; see the notes after the results.", "structure": {"cell": {"a": 5.603, "b": 5.854, "c": 9.805, "beta": 124.66}, "sites": [["Ca", "2a", 0, 0.1905, 0], ["Ca", "2a", 0.2649, 0.2467, 0.7475], ["La", "2a", 0.5256, 0.305, 0.4938], ["Ru", "2a", 0.7631, 0.2497, 0.2453], ["O", "2a", 0.0978, 0.2018, 0.4751], ["O", "2a", 0.423, 0.2932, 0.0181], ["O", "2a", 0.5323, 0.0679, 0.2967], ["O", "2a", 0.6549, 0.4703, 0.8099], ["O", "2a", 0.8767, 0.0264, 0.6816], ["O", "2a", 0.9968, 0.4298, 0.1947]], "relaxed_in": "r²SCAN", "starting_structure": "a calculated one from the Materials Project"}, "values": {"has_imaginary_modes": false, "highest_frequency_cm-1": 702, "optical_frequencies_at_gamma_cm-1": [86, 95, 99, 113, 126, 132, 134, 141, 155, 157, 163, 163, 171, 173, 193, 206, 228, 229, 232, 241, 245, 257, 270, 274, 279, 283, 288, 290, 303, 307, 316, 338, 353, 362, 365, 372, 376, 385, 403, 408, 412, 413, 433, 440, 465, 503, 508, 518, 529, 548, 548, 550, 557, 583, 618, 695, 700], "frequencies_at_zone_boundary_cm-1": {"q = (1/2, 0, 0)": [58, 76, 78, 84, 94, 97, 110, 114, 125, 131, 142, 147, 163, 168, 170, 181, 188, 192, 200, 206, 222, 222, 239, 249, 262, 263, 269, 286, 294, 296, 309, 311, 311, 320, 328, 328, 364, 367, 373, 384, 392, 393, 400, 402, 438, 444, 471, 476, 515, 521, 530, 532, 540, 549, 555, 561, 668, 678, 700, 701], "q = (0, 0, 1/2)": [59, 59, 68, 68, 94, 94, 121, 121, 136, 136, 149, 149, 153, 153, 182, 182, 199, 199, 210, 210, 226, 226, 238, 238, 264, 264, 269, 269, 293, 293, 304, 304, 318, 318, 348, 348, 359, 359, 378, 378, 404, 404, 412, 412, 431, 431, 457, 457, 512, 512, 532, 532, 550, 550, 558, 558, 658, 658, 698, 698], "q = (1/2, 1/2, 0)": [68, 71, 86, 89, 95, 97, 117, 121, 128, 129, 141, 150, 161, 164, 168, 170, 175, 180, 181, 194, 220, 227, 249, 250, 252, 260, 269, 272, 281, 284, 317, 321, 331, 332, 347, 349, 353, 363, 380, 385, 385, 389, 401, 402, 432, 439, 461, 465, 521, 523, 531, 536, 557, 565, 575, 585, 632, 634, 694, 696], "q = (0, 1/2, 1/2)": [72, 72, 83, 83, 85, 85, 120, 120, 134, 134, 146, 146, 166, 166, 177, 177, 194, 194, 204, 204, 225, 225, 248, 248, 274, 274, 278, 278, 280, 280, 299, 299, 318, 318, 348, 348, 369, 369, 374, 374, 392, 392, 401, 401, 434, 434, 470, 470, 509, 509, 534, 534, 546, 546, 563, 563, 673, 673, 698, 698], "q = (1/2, 1/2, 1/2)": [73, 73, 83, 83, 97, 97, 112, 112, 132, 132, 148, 148, 157, 157, 168, 168, 173, 173, 195, 195, 227, 227, 237, 237, 256, 256, 276, 276, 285, 285, 311, 311, 325, 325, 351, 351, 356, 356, 384, 384, 394, 394, 404, 404, 439, 439, 460, 460, 521, 521, 535, 535, 551, 551, 590, 590, 623, 623, 694, 694], "q = (0, 1/2, 0)": [76, 77, 81, 86, 98, 101, 112, 115, 131, 138, 141, 141, 150, 158, 178, 182, 188, 188, 196, 202, 234, 238, 243, 247, 270, 271, 274, 276, 281, 282, 295, 303, 326, 327, 338, 349, 361, 375, 376, 378, 392, 397, 398, 404, 432, 439, 455, 468, 516, 520, 534, 536, 546, 556, 560, 568, 657, 670, 696, 697], "q = (1/2, 0, 1/2)": [79, 79, 85, 85, 92, 92, 106, 106, 132, 132, 145, 145, 158, 158, 178, 178, 186, 186, 199, 199, 226, 226, 241, 241, 261, 261, 283, 283, 294, 294, 306, 306, 310, 310, 338, 338, 366, 366, 379, 379, 390, 390, 403, 403, 440, 440, 466, 466, 521, 521, 537, 537, 548, 548, 557, 557, 666, 666, 699, 699]}, "dispersion_cm-1": {"(ζ, 0, 0)": {"ζ = 0": [0, 0, 0, 86, 95, 99, 120, 131, 132, 134, 141, 157, 160, 163, 171, 172, 187, 193, 207, 229, 231, 233, 241, 245, 257, 274, 278, 283, 287, 290, 295, 305, 307, 316, 338, 355, 362, 369, 373, 376, 399, 408, 412, 413, 433, 433, 442, 465, 504, 508, 527, 547, 548, 548, 554, 583, 618, 668, 695, 700], "ζ = 1/4*": [46, 62, 73, 82, 90, 95, 112, 121, 127, 143, 145, 150, 155, 165, 170, 181, 183, 185, 204, 207, 220, 231, 248, 251, 256, 269, 270, 283, 290, 300, 301, 312, 312, 317, 332, 350, 358, 363, 371, 379, 396, 399, 407, 408, 433, 439, 459, 466, 512, 513, 533, 538, 545, 548, 557, 564, 651, 672, 699, 700], "ζ = 1/2": [58, 76, 78, 84, 94, 97, 110, 114, 125, 131, 142, 147, 163, 168, 170, 181, 188, 192, 200, 206, 222, 222, 239, 249, 262, 263, 269, 286, 294, 296, 309, 311, 311, 320, 328, 328, 364, 367, 373, 384, 392, 393, 400, 402, 438, 444, 471, 476, 515, 521, 530, 532, 540, 549, 555, 561, 668, 678, 700, 701]}, "(0, ζ, 0)": {"ζ = 0": [0, 0, 0, 86, 95, 99, 113, 126, 132, 134, 142, 155, 158, 163, 171, 172, 173, 193, 214, 228, 232, 239, 241, 252, 257, 271, 274, 279, 285, 288, 298, 303, 313, 316, 339, 353, 365, 372, 376, 385, 392, 403, 411, 412, 427, 436, 440, 465, 503, 518, 529, 539, 548, 550, 557, 582, 618, 667, 696, 700], "ζ = 1/4*": [48, 51, 79, 85, 96, 97, 118, 124, 130, 134, 141, 152, 156, 159, 170, 172, 180, 188, 203, 213, 230, 239, 242, 254, 259, 272, 273, 278, 285, 289, 298, 303, 316, 329, 342, 346, 358, 375, 377, 382, 390, 401, 406, 408, 428, 437, 447, 468, 508, 522, 532, 536, 541, 553, 561, 579, 634, 670, 697, 699], "ζ = 1/2": [76, 77, 81, 86, 98, 101, 112, 115, 131, 138, 141, 141, 150, 158, 178, 182, 188, 188, 196, 202, 234, 238, 243, 247, 270, 271, 274, 276, 281, 282, 295, 303, 326, 327, 338, 349, 361, 375, 376, 378, 392, 397, 398, 404, 432, 439, 455, 468, 516, 520, 534, 536, 546, 556, 560, 568, 657, 670, 696, 697]}, "(0, 0, ζ)": {"ζ = 0": [0, 0, 0, 86, 96, 99, 121, 132, 132, 138, 141, 157, 161, 163, 168, 171, 184, 193, 207, 228, 229, 233, 241, 245, 265, 271, 274, 283, 287, 290, 299, 304, 307, 316, 338, 356, 362, 366, 376, 385, 402, 408, 410, 413, 419, 433, 442, 465, 508, 510, 526, 548, 548, 549, 553, 583, 618, 660, 695, 700], "ζ = 1/4*": [32, 36, 65, 79, 88, 95, 121, 127, 130, 135, 139, 154, 157, 170, 175, 183, 189, 191, 206, 219, 223, 233, 234, 257, 258, 267, 268, 276, 286, 296, 301, 307, 311, 318, 341, 357, 359, 361, 376, 382, 403, 407, 411, 413, 425, 433, 447, 463, 509, 511, 527, 542, 549, 550, 554, 569, 638, 662, 696, 700], "ζ = 1/2": [59, 59, 68, 68, 94, 94, 121, 121, 136, 136, 149, 149, 153, 153, 182, 182, 199, 199, 210, 210, 226, 226, 238, 238, 264, 264, 269, 269, 293, 293, 304, 304, 318, 318, 348, 348, 359, 359, 378, 378, 404, 404, 412, 412, 431, 431, 457, 457, 512, 512, 532, 532, 550, 550, 558, 558, 658, 658, 698, 698]}}, "density_of_states": {"bin_width_cm-1": 40, "percent_of_modes": [0, 4, 8, 9, 10, 5, 9, 9, 6, 9, 6, 4, 2, 8, 3, 1, 3, 3]}, "mean_frequency_cm-1": 319, "mean_frequency_by_element_cm-1": {"Ca": 226, "La": 124, "Ru": 263, "O": 393}, "debye_temperature_of_the_mean_frequency_K": 613, "widest_gap_cm-1": 28, "branch_groups": [{"branches": 48, "range_cm-1": [0, 476], "kinetic_energy_percent": {"O": 52, "Ca": 25, "La": 12, "Ru": 11}}, {"branches": 8, "range_cm-1": [503, 590], "kinetic_energy_percent": {"O": 92}}, {"branches": 2, "range_cm-1": [618, 678], "kinetic_energy_percent": {"O": 88}}, {"branches": 2, "range_cm-1": [693, 702], "kinetic_energy_percent": {"O": 98}}], "zero_point_energy_meV_per_atom": 59.4, "vibrational_free_energy_meV_per_atom": {"50 K": 59, "100 K": 58, "200 K": 47, "298 K": 29, "600 K": -63, "1000 K": -243}, "vibrational_entropy_J_per_K_mol_atoms": {"50 K": 1.4, "100 K": 5.3, "200 K": 14.0, "298 K": 21.2, "600 K": 36.7, "1000 K": 48.9}, "isochoric_heat_capacity_J_per_K_mol_atoms": {"50 K": 3.2, "100 K": 8.7, "200 K": 16.3, "298 K": 20.0, "600 K": 23.5, "1000 K": 24.4}, "isochoric_specific_heat_at_298_K_J_per_g_K": 0.481, "mean_on_site_force_constant_N_per_m": {"Ca": 141, "La": 173, "Ru": 555, "O": 170}, "rms_displacement_along_one_axis_at_298_K_Å": {"Ca": 0.084, "La": 0.08, "Ru": 0.058, "O": 0.091}, "rms_displacement_along_one_axis_at_0_K_Å": {"Ca": 0.048, "La": 0.035, "Ru": 0.03, "O": 0.059}, "rms_displacement_by_axis_at_298_K_Å": {"Ca": {"a": 0.083, "b": 0.078, "c": 0.087}, "La": {"a": 0.082, "b": 0.077, "c": 0.081}, "Ru": {"a": 0.058, "b": 0.057, "c": 0.059}, "O": {"a": 0.09, "b": 0.089, "c": 0.093}}}, "ground_state": {"method": "r²SCAN", "program": "dft", "energy_above_hull_meV_per_atom": 0, "magnetic_order": "antiferromagnetic"}, "notes_on_the_results": {"notes": ["The optical frequencies at Γ are without the shift of the longitudinal modes, which takes none above the highest.", "The zone's boundary is listed only where a wave doubles the cell. The softest mode there has 53% of its kinetic energy on La, 30% on O and 15% on Ca. O moves furthest.", "The forces are those of its calculated antiferromagnetic order at 0 K.", "The remaining notes are on the crystal's structure and ground state.", "Without a U, the gap in r²SCAN of a compound with moments on an open d shell can be several times too narrow.", "The ground state leaves out spin–orbit coupling, which is strong on Ru, and can change or remove the moments, and with them the order and any gap."]}, "run_times": {"this_property": ["r²SCAN single point, 271 runs (spin-polarised): from 28 s (40 atoms, 48 k-points) to 87 s (80 atoms, 24 k-points) on 16 vCPUs, summing to 4.5 h.", "PBEsol+U single point (40 atoms, 16 k-points, spin-polarised): 10 s on 16 vCPUs (AMD EPYC).", "PBEsol+U single point (40 atoms, 75 k-points, spin-polarised): 5 s on one H100 GPU.", "PBEsol+U relaxation (40 atoms, 16 k-points, spin-polarised, 5 steps): 46 s on 4 vCPUs (Intel Xeon 6975P-C).", "PBEsol+U single point with band energies, 2 runs (40 atoms, 75 k-points, spin-polarised): 1.9 min (bands at 36 k-points) and 2.5 min (bands at 69 k-points) on 16 vCPUs (AMD EPYC).", "PBEsol+U single point with band energies (40 atoms, 75 k-points, bands at 10 k-points, spin-polarised): 5 s on one H100 GPU.", "PBEsol+U DFPT permittivity and Born charges with their ground state (40 atoms, 32 k-points, 32-point k-mesh for the field's response in a reduced basis, spin-polarised): 17 min on 16 vCPUs (AMD EPYC).", "phonopy, phonon spectrum and thermal properties from given force constants (20 atoms): 6 s on 4 vCPUs (AMD EPYC).", "phonopy, phonon density of states from given force constants (20 atoms): 3 s on 4 vCPUs (AMD EPYC).", "phonopy, phonon dispersion from given force constants (20 atoms): 2 s on 4 vCPUs (AMD EPYC).", "Together these used 77 vCPU-hours and 10 s of an H100."]}}